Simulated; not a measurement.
{"formula": "Rb2PbHfTe4", "space_group": "P2/m", "property": "band gap", "method": {"name": "HSE06, without phonons or spin–orbit coupling, but for the values that name the coupling", "program": "dft", "known_error": "In our tests on 56 compounds of Tl, Pb or Bi, HSE06 without spin–orbit coupling missed the measured gap by 0.5 eV on average, and was usually too wide."}, "notes": ["The change that spin–orbit coupling makes to the gap is from HSE06 made self-consistent with it.", "In our tests on 16 gaps under 4 eV, HSE06 with the coupling was 0.2 eV narrower than measured on average, and it can be 1 eV narrower in an ionic crystal.", "Coordinates of k are in the reciprocal axes of the conventional cell."], "structure": {"cell": {"a": 7.924, "b": 4.388, "c": 8.679, "beta": 105.94}, "sites": [["Rb", "1a", 0, 0, 0], ["Rb", "1e", 0.5, 0.5, 0], ["Pb", "1f", 0, 0.5, 0.5], ["Hf", "1g", 0.5, 0, 0.5], ["Te", "2m", 0.2636, 0, 0.7005], ["Te", "2n", 0.2918, 0.5, 0.3085]], "relaxed_in": "r²SCAN+rVV10", "starting_structure": "a calculated one from the Alexandria database"}, "values": {"band_gap_eV": 0.9, "gap_type": "indirect", "valence_top_at": "zone-boundary point k = (0.5, 0, 0)", "conduction_bottom_at": "zone-boundary point k = (0.5, 0, −0.5)", "least_direct_gap_eV": 1.0, "least_direct_gap_at": "zone-boundary point k = (0.5, 0, 0)", "band_gap_with_spin_orbit_eV": 0.75, "least_direct_gap_with_spin_orbit_eV": 0.84}, "ground_state": {"method": "r²SCAN+rVV10", "program": "dft", "energy_above_hull_meV_per_atom": 14, "band_gap_eV": 0.59, "band_gap_with_spin_orbit_eV": 0.46, "magnetic_order": "none"}, "notes_on_the_results": {"notes": ["The coupling changes the ground state's gap by at most a third, and on average narrows its direct gaps by under a third of the least one, so the bands are taken not to be inverted by it."]}, "run_times": {"this_property": ["HSE06 single point with band energies, 3 runs (8 atoms): from 18 s (45 k-points, bands at 7 k-points) to 35 s (48 k-points, bands at 5 k-points) on 16 vCPUs (Intel Xeon), summing to 72 s.", "HSE06+SOC single point with band energies (8 atoms, 45 k-points, bands at 2 k-points): 3.6 min on 32 vCPUs (Intel Xeon).", "Together these used 2.3 vCPU-hours."]}}